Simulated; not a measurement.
{"step": "Al(CH3)2Cl* → Al(CH3)Cl* + CH3*", "covered_by": "(EtCp)*, 3 in the cell, or 1.9 a nm²", "abbreviations": {"EtCp": "ethylcyclopentadienyl, C7H9"}, "face": "CoAl(110)", "about": "Part of a network of reactions for the thermal atomic layer deposition of CoAl on itself. The slab was cut from the crystal at rev-vdW-DF2's lattice (a = 2.839 Å), and is 6.2 Å thick, with its lowest 50% of atoms held and Al and Co outermost. It's the face that NiAl and RhAl have lowest in rev-vdW-DF2, and its surface energy is 5% above that of CoAl's own lowest, (210), at the middle of the film's range of chemical potentials. In rev-vdW-DF2's tests of this slab with Cl, CO and an adatom, a finer k-mesh than the energies' moved an energy of adsorption by up to 0.02 eV (0.8%), a wider cell (where the site was the same) by 0.006 eV (0.3%), and more held layers by 0.04 eV (1.9%), where the percentages are of those energies' mean size. The clean slab has no moment in rev-vdW-DF2, but r²SCAN+rVV10 has a magnetic state that is 41 meV an atom lower, which isn't used.", "method": "Plane-wave PAW DFT in our DFT code. rev-vdW-DF2 made the structures and vibrations, from starts that learned potentials proposed, and r²SCAN+rVV10, optB88-vdW and RPBE are single points on those structures. optB88-vdW is close kin to rev-vdW-DF2, so their agreement shows little. RPBE has no dispersion, so it binds large fragments too weakly, to the slab and to each other. A star marks what is adsorbed. Energies are electronic, with no zero-point energy unless they say so. PET-MAD ran with D3 dispersion. The slab is Al56Co56, with its lowest 56 atoms held, in a cell of 1.60 nm² by 25 Å, with a dipole correction. Its k-mesh is 2×2 shifted for structures and 2×2 shifted for energies, which are extrapolated from a Gaussian smearing of 0.2 eV. Each energy had a search for lower electronic states. rev-vdW-DF2's also tested for a magnet, and the other methods have spin only where it found one. In a bond or a structure the slab's atoms are marked (s) and the layer's (l), and z is from the slab's highest atom under the layer alone. Atoms count as bonded within 1.22 times the sum of their covalent radii plus 0.1 Å, and hollows of different stacking aren't told apart. Wavenumbers are with the slab held still, so by the reduced mass the stretch of a bond to one of its atoms is too low, by up to about half where that atom is much the lighter. The layer is held still too, so the stretch of a heavy atom's bond to one of its light atoms can be several times too low. The layer's copies are spectators, and whatever the equation names is added to them. Every structure has that same count, which stay whole on the slab but are arranged anew, and its energy is taken against the layer alone, as its own search arranged it, which needn't be the lowest way. What is added can squeeze the spectators into the rest of a small cell, which can cost more than on a wide face at this coverage. Only a metal atom that is added, bare or in a complex, may bond to spectators, and not if one of its ligands is their like. Any other bond to one counts as another species, and so as another step. Whether such a layer would form, or last at a process's temperature, isn't tested here. Each reactant and product is at its lowest found, in a cell of its own with the whole layer. But Al(CH3)2Cl* was sought by landing the free molecule, so a lower form may lie behind a barrier. A path may pass through such a form, and the values still count from the given one.", "the_layer_alone_in_rev-vdW-DF2": {"copies_by_their_bonds": {"C to 1 Al and 1 Co; C to 1 Co (×2)": 2, "C to 1 Al; C to 1 Al and 1 Co (×2); C to 1 Co (×2)": 1}}, "search": "The learned potential PET-MAD began 18 scans and 40 guesses with the bonds half made, tried tops in 112 further arrangements of the spectators, and refined the lowest. DFT tried 3 of its lowest paths, and a lower one may exist. Moves between sites, of the spectators too, are taken to be faster than the step.", "known_errors": ["Against 15 barriers of small molecules on Ru, Rh, Ir and NiAl, derived from measurements (three are those of functionals that match molecular beams, one of them RPBE), the mean absolute error was 0.41 eV (46% of the mean size) in rev-vdW-DF2, 0.50 (55%) in r²SCAN+rVV10, 0.35 (39%) in optB88-vdW and 0.16 (18%) in RPBE. On average rev-vdW-DF2 put the 7 from the gas 0.56 eV (77%) too low, the 5 splittings on the surface 0.29 eV (31%) too low and the 3 recombinations 0.28 eV (22%) too high. In rev-vdW-DF2, 29 differences between them of over 0.2 eV (0.87 on average) were 58% off, and 86% had the right sign. So rev-vdW-DF2 missed our pass mark (0.2 eV and 25%, with differences under 50% off and 85% right in sign). RPBE met it. Trends between faces are barely tested. No measured case had a halogen, a precursor or a large ligand, or was on Mo or a silicide.", "In all 26 whole reactions that were checked against tabulated enthalpies (of metal halides, carbonyls and RuO₄), all four methods put the way from the gaseous precursor to the film too far uphill, by a mean 1.6 to 1.9 eV a molecule (47% to 57% of the mean size). Their spread doesn't show this error, and how it's shared among the steps is unknown.", "That check is of clean faces. Among spectators only two values were checked, water's binding among O on Ru and CO's barrier to burning among O on Rh (with 0.44 of a layer, against the measured 0.5), and the mean absolute error was 0.18 eV (20% of the mean size) in rev-vdW-DF2, 0.33 (37%) in r²SCAN+rVV10, 0.18 (21%) in optB88-vdW and 0.27 (30%) in RPBE. These are too few for a pass.", "A lower arrangement may exist. A fragment that is no step's reactant has seldom had such a start.", "Of 161 random states and tops on covered faces, a search twice as long from another seed found one lower by over 0.1 eV for 29 (18%), by 1.12 eV at most, and only a higher one for 25. It found one for 1 of the 2 that had none.", "In 14 random cases with no spin in the narrower cells, VASP's r²SCAN+rVV10 gave the saddles' heights over their two ends within 0.008 eV of this program's on average (1.0% of their mean size), and 0.04 eV at worst."], "outcome": "The top is a saddle that was converged on DFT's forces, with a negative curvature along its mode. DFT relaxations from its two sides gave the structures before and after it. Those could stop at 0.05 eV/Å, so either may be a shelf and no true minimum.", "top_above_the_reactants_eV": {"covered": {"rev-vdW-DF2": 0.36, "r²SCAN+rVV10": 0.29, "optB88-vdW": 0.4, "RPBE": 0.62, "range": "0.33 eV, 79% of their mean size (0.11 eV without RPBE)"}}, "top_above_the_free_molecule_eV": {"covered": {"rev-vdW-DF2": -1.24, "r²SCAN+rVV10": -1.54, "optB88-vdW": -1.22, "RPBE": 0.38, "range": "1.92 eV, 175% of their mean size (0.32 eV without RPBE)", "signs": "differ, but only by RPBE's"}, "clean": {"r²SCAN+rVV10": -1.63, "optB88-vdW": -1.28, "RPBE": -0.2}}, "rise_of_the_top_from_the_clean_face_eV": {"r²SCAN+rVV10": 0.09, "optB88-vdW": 0.06, "RPBE": 0.59, "signs": "agree"}, "rates": {"about": "By transition-state theory, at kT/h over the highest in free energy of the top and the two sides, with no tunnelling, diffusion or count of equivalent paths. Where two fragments meet, a constant is per site, and is to be multiplied by both coverages. The adsorbate's atoms vibrate harmonically on a rigid slab, with imaginary modes and those under 50 cm⁻¹ raised to that, which understates the entropy of what is loosely bound. They leave out the layer's own vibrations and the entropy of its arrangements. The products apart have no energy here, so no rise to them is counted.", "°C": [200, 300, 400], "forward": {"rev-vdW-DF2_zero_point_change_to_the_top_eV": -0.03, "rev-vdW-DF2_prefactor_over_the_top_at_300_°C_per_s": "4.8e+11", "log10_rate_constant_per_s": {"rev-vdW-DF2": [8.2, 8.8, 9.2], "r²SCAN+rVV10": [8.9, 9.4, 9.7], "optB88-vdW": [7.7, 8.4, 8.9], "RPBE": [5.4, 6.5, 7.2], "range": [3.5, 2.9, 2.5], "range_without_RPBE": [1.2, 1.0, 0.8]}}, "from_the_gas": {"about": "Of an ideal gas that is trapped at every collision, and then either leaves or takes this step, on 15 sites a nm². It assumes a free way to where the path begins, which may be a ready hole in the layer, so the real chance may be orders of magnitude lower.", "collisions_per_site_and_s_at_10_Pa": [8400.0, 7600.0, 7000.0], "log10_chance_per_collision_if_the_way_in_is_free": {"rev-vdW-DF2": [0.0, 0.0, 0.0], "r²SCAN+rVV10": [0.0, 0.0, 0.0], "optB88-vdW": [0.0, 0.0, 0.0], "RPBE": [-10.6, -9.8, -9.2], "range": [10.6, 9.8, 9.2], "range_without_RPBE": [0.0, 0.0, 0.0]}}}, "in_rev-vdW-DF2": {"apart": {"Al(CH3)2Cl*": "Al to 1 Al and 1 Co; Cl to 1 Co"}, "along_the_path": {"before": {"eV_against_the_top_on_the_structures_mesh": -0.36, "parting_Al1–C6_Å": 2.0, "bonded": "Al to 1 Co; Cl to 1 Co"}, "top": {"eV_against_the_top_on_the_structures_mesh": 0.0, "parting_Al1–C6_Å": 2.17, "bonded": "Al to 2 Al and 1 Co; H to 1 Co; Cl to 1 Co"}, "after": {"eV_against_the_top_on_the_structures_mesh": -0.44, "parting_Al1–C6_Å": 3.46, "bonded": "Al to 2 Al and 1 Co; C to 1 Co; Cl to 1 Co"}}, "at_the_top": {"bonds_to_the_slab_Å": {"Al1–Co(s)": [2.35], "Al1–Al(s)": [2.75, 2.98], "H8–Co(s)": [1.76], "Cl10–Co(s)": [2.37]}, "own_bonds_Å": {"Al1–C2": 1.97, "Al1–C6": 2.17, "C6–H8": 1.16, "Al1–Cl10": 2.37}, "bader_charge_e": -0.08, "bader_charges_e": {"Al1": 2.09, "C2": -0.68, "C6": -0.7, "Cl10": -0.72}, "work_function_eV": {"the_layer_alone": 3.83, "with_it": 3.98}, "wavenumbers_cm-1": "103i 77 109 121 134 166 171 177 224 260 275 347 390 516 619 626 639 713 1163 1249 1274 1398 1403 1431 2292 2890 2916 2972 2989 2994", "to_the_nearest_spectators_Å": ["H7–H(l) 1.95", "H3–H(l) 2.42", "Cl10–H(l) 2.50"], "structure_Å": "Al1 0.00 0.00 1.99; C2 -0.33 -0.91 3.71; H3 -1.37 -1.27 3.79; H4 -0.14 -0.24 4.56; H5 0.34 -1.78 3.83; C6 -1.21 1.80 2.14; H7 -1.92 1.26 2.80; H8 -1.94 2.57 1.66; H9 -0.63 2.47 2.80; Cl10 2.19 0.86 2.30; Al(s) -2.10 0.06 -0.13; Al(s) 0.19 1.71 -0.15; Co(s) 0.18 -0.77 -0.22; Co(s) -2.08 2.54 -0.09; Co(s) 2.51 0.90 -0.05; H(l) -3.83 1.19 2.44; H(l) -3.15 -2.74 3.07; H(l) 1.26 3.17 2.31"}}, "notes": ["Some of the clean face's values are from a cell of another width."], "doubts": ["The barrier to getting through the layer from the gas has no estimate here, and may be what limits this step.", "Some of these results are doubtful; see the notes after them."], "notes_on_the_results": {"doubts": ["Al(CH3)2Cl* had the program's warning on its electronic state: unconfirmed nonmagnetic state.", "On PET-MAD 7 of 56 starts of Al(CH3)2Cl* broke up, so it may split where it reaches the slab, as most of those starts put it in a ready hole in the layer. Its state is only the lowest that stayed whole."]}, "run_times": ["a search for a fragment's layers with the learned potential PET-MAD (256 atoms): 7,300 s on 16 vCPUs (AMD EPYC).", "anneals by molecular dynamics, and relaxations with a learned potential, and not DFT (160 atoms): 130 s on one shared H100.", "relaxations with a learned potential, and not DFT (160 atoms): 2 s on one shared H100.", "rev-vdW-DF2 relaxation of a slab in our DFT code, 4 runs (160 atoms): 374 to 904 s each on 16 vCPUs (AMD EPYC).", "rev-vdW-DF2 single point on a slab in our DFT code, with a search for lower electronic states, 4 runs (160 to 170 atoms): 57 to 4,209 s each on 16 vCPUs (AMD EPYC, Intel Xeon).", "a search for a fragment's poses with the learned potential PET-MAD (122 atoms): 1,400 s on 16 vCPUs (AMD EPYC).", "a search for a step's saddles with the learned potential PET-MAD, 2 runs (122 to 170 atoms): 1,731 to 2,265 s each on 16 vCPUs (AMD EPYC).", "a search for a fragment's poses among spectators with the learned potential PET-MAD (170 atoms): 1,372 s on 16 vCPUs (AMD EPYC).", "rev-vdW-DF2 search for a saddle and its ends in our DFT code, with the learned potential PET-MAD choosing the steps (170 atoms): 3,482 s on 16 vCPUs (Intel Xeon).", "r²SCAN+rVV10 single point on a slab in our DFT code, with a search for lower electronic states, 2 runs (160 to 170 atoms): 170 to 210 s each on 16 vCPUs (AMD EPYC).", "optB88-vdW single point on a slab in our DFT code, with a search for lower electronic states, 2 runs (160 to 170 atoms): 56 to 65 s each on 16 vCPUs (AMD EPYC).", "RPBE single point on a slab in our DFT code, with a search for lower electronic states, 2 runs (160 to 170 atoms): 42 to 63 s each on 16 vCPUs (AMD EPYC).", "rev-vdW-DF2 force constants of an adsorbate by finite differences in our DFT code, 2 runs (170 atoms): 684 to 2,507 s each on 16 vCPUs (AMD EPYC, Intel Xeon)."]}